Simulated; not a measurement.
{"formula": "Ba2YGaTe5", "space_group": "Cmc2_1", "property": "surface energy and band edges", "of": {"face": "(0 1 0)", "termination": "YTe, with Te at 0.33 Å beneath it as cut"}, "method": {"name": "r²SCAN+rVV10 on a slab, with HSE06 for the band edges that are marked so", "program": "dft", "known_error": "In our tests on ten faces, ionisation energies were on average 0.4 eV off in HSE06 and 0.8 in r²SCAN, and up to 1.1 and 1.7 too low (MgO), and seven faces' affinities 0.3 and 0.4 eV off on average, and up to 0.9 and 1.2; the surface energy is untested."}, "notes": ["The band edges are the crystal's own, and leave out the face's states in the gap.", "The cut breaks 6.3 Ba–Te (3.54 to 3.80 Å) and 3.2 Y–Te (2.99 Å) bonds per nm², for the two new faces together.", "The slab is bare and stoichiometric. A learned potential (PET-OMat) chose its cut and starting positions, from which r²SCAN+rVV10 relaxed it, with its middle held. A reconstruction may have been missed.", "The remaining notes are on the crystal's structure and ground state.", "Without spin–orbit coupling, a narrow gap in r²SCAN+rVV10 of a compound of Sb, Te, Hg or Tl can be too wide as well as too narrow.", "With spin–orbit coupling a gap in r²SCAN+rVV10 is usually too narrow, so it needn't be nearer the real one than the gap without."], "values": {"surface_energy_J_per_m2": 0.51, "ionisation_energy_eV": 5.12, "electron_affinity_eV": 4.42, "ionisation_energy_hse06_eV": 5.3, "electron_affinity_hse06_eV": 4.21, "gap_at_face_eV": 0.45, "filled_surface_states_above_valence_top_eV": 0.25, "tensile_surface_stress_averaged_over_directions_N_per_m": 0.4, "outer_atoms_move_out_from_slab_middle_A": {"Te": 0.08, "Y": -0.41}}, "structure": {"cell": {"a": 4.467, "b": 20.16, "c": 14.149}, "sites": [["Ba", "4a", 0, 0.1215, 0], ["Ba", "4a", 0, 0.1268, 0.3612], ["Y", "4a", 0, 0.204, 0.6625], ["Ga", "4a", 0, 0.4405, 0.2609], ["Te", "4a", 0, 0.0439, 0.653], ["Te", "4a", 0, 0.2969, 0.0175], ["Te", "4a", 0, 0.3126, 0.3168], ["Te", "4a", 0, 0.3518, 0.6795], ["Te", "4a", 0, 0.4984, 0.9207]], "relaxed_in": "r²SCAN+rVV10", "starting_structure": "a measured one from the Crystallography Open Database", "slab": {"atoms": 54, "thickness_A": 30.2, "surface_cell": {"a": 4.47, "b": 14.15, "gamma": 90.0}}}, "ground_state": {"method": "r²SCAN+rVV10", "program": "dft", "energy_above_hull_meV_per_atom": 0, "magnetic_order": "none"}, "notes_on_the_results": {"notes": ["The values leave out spin–orbit coupling, which takes the crystal's gap from 0.70 to 0.47 eV, and can move both band edges.", "Another cut of this face gives 0.46 J/m²."]}, "run_times": {"this_property": ["The learned potential PET-OMat, first guess at the structure, which DFT may not use (18 atoms): 10 s on 4 vCPUs (AMD EPYC).", "The learned potential PET-OMat, screening and relaxations of candidate slabs, 4 runs (at most 128 atoms): from 56 s (1 face) to 6.5 min (15 faces) on 16 vCPUs, summing to 10 min.", "r²SCAN+rVV10 relaxation in a fixed cell, 2 runs (36 atoms, 10 k-points, cell with vacuum): 8.0 min (5 steps) and 10 min (6 steps) on 4 vCPUs.", "r²SCAN+rVV10 relaxation in a fixed cell (54 atoms, 10 k-points, cell with vacuum, 6 steps): 2.2 min on 16 vCPUs (AMD EPYC).", "r²SCAN+rVV10 single point, 6 runs: from 76 s (18 atoms, 63 k-points) to 10 min (18 atoms, 390 k-points) on 4 vCPUs (Intel Xeon), summing to 24 min.", "r²SCAN+rVV10 single point, 2 runs (cell with vacuum): 1.8 min (54 atoms, 14 k-points) and 3.1 min (36 atoms, 78 k-points) on 16 vCPUs.", "r²SCAN+rVV10 single point with band energies (54 atoms, 14 k-points, bands at 21 k-points, cell with vacuum): 3.1 min on 16 vCPUs (AMD EPYC).", "r²SCAN+rVV10 single point with band energies (18 atoms, 40 k-points, bands at 1 k-point): 47 s on 4 vCPUs (Intel Xeon 6975P-C).", "HSE06 single point with band energies (18 atoms, 24 k-points, bands at 1 k-point): 47 s on 32 vCPUs (AMD EPYC).", "r²SCAN+rVV10 single point with band energies (18 atoms, 24 k-points, bands at 1 k-point): 28 s on 4 vCPUs (AMD EPYC).", "r²SCAN+rVV10 single point with band energies, 3 runs (cell with vacuum): from 3.1 min (54 atoms, 14 k-points, bands at 21 k-points) to 13 min (144 atoms, 4 k-points, bands at 9 k-points) on 16 vCPUs (AMD EPYC), summing to 29 min.", "r²SCAN+rVV10 single point with band energies (108 atoms, 28 k-points, bands at 17 k-points, cell with vacuum): 15 min on 32 vCPUs (AMD EPYC).", "r²SCAN+rVV10 single point, 21 runs: from 23 s (36 atoms, 8 k-points, cell with vacuum) to 10 min (72 atoms, 42 k-points, cell with vacuum) on 16 vCPUs, summing to 58 min.", "r²SCAN+rVV10 single point, 2 runs (108 atoms, 28 k-points, cell with vacuum): 4.9 to 8.6 min each on 32 vCPUs (AMD EPYC).", "HSE06 single point, 3 runs (cell with vacuum): from 2.4 min (36 atoms, 8 k-points) to 26 min (72 atoms, 6 k-points) on 16 vCPUs (AMD EPYC), summing to 32 min.", "r²SCAN+rVV10 relaxation in a fixed cell, 7 runs (cell with vacuum): from 1.7 min (54 atoms, 10 k-points, 5 steps) to 34 min (144 atoms, 4 k-points, 9 steps) on 16 vCPUs (AMD EPYC), summing to 75 min.", "r²SCAN+rVV10 relaxation in a fixed cell (108 atoms, 15 k-points, cell with vacuum, 7 steps): 8.8 min on 32 vCPUs (AMD EPYC).", "Together these used 80 vCPU-hours.", "These runs were for 8 cuts of its faces together."]}}